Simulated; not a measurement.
{"formula": "Zr6B2CS3", "space_group": "C2/m", "property": "plasma frequency and Fermi velocity", "method": {"name": "r²SCAN", "program": "The DFT code and BoltzTraP2 26.3.1", "known_error": "In our tests on 28 metals, its plasma frequencies missed the measured ones by 13% in the median and were mostly too high, most of all in the magnets Fe and FeSn, at 1.7 and 2.6 times the measured."}, "notes": ["BoltzTraP2 interpolated the bands from 6464 irreducible k-points. The sums over the Fermi surface are at 300 K, without spin–orbit coupling. The plasma frequency is Drude's, unscreened. All electrons are taken to have one mean free path λ, which isn't calculated. Correlations that make electrons heavier are left out."], "values": {"plasma_frequency_eV": 4.12, "rms_fermi_velocity_1e5_m_per_s": 5.58, "resistivity_times_mean_free_path_1e-16_ohm_m2": 17.1, "lowest_plasma_frequency_eV": 2.41, "highest_plasma_frequency_eV": 4.84, "resistivity_times_mean_free_path_along_best_axis_1e-16_ohm_m2": 12.6, "resistivity_times_mean_free_path_along_worst_axis_1e-16_ohm_m2": 44.6}, "structure": {"cell": {"a": 15.841, "b": 3.503, "c": 7.311, "beta": 106.7}, "sites": [["Zr", "4i", 0.1559, 0, 0.1042], ["Zr", "4i", 0.1753, 0, 0.5613], ["Zr", "4i", 0.4905, 0, 0.7785], ["B", "4i", 0.3343, 0, 0.669], ["C", "2a", 0, 0, 0], ["S", "2c", 0, 0, 0.5], ["S", "4i", 0.3332, 0, 0.1666]], "relaxed_in": "r²SCAN", "starting_structure": "a calculated one from the Alexandria database"}, "ground_state": {"method": "r²SCAN", "program": "dft", "energy_above_hull_meV_per_atom": 40, "magnetic_order": "none"}, "notes_on_the_results": {"notes": ["The plasma frequency is 4.84 eV along b, 4.66 at 26° from [101] and 2.41 at 15° from [10−1], with a root mean square of 4.12. On their own k-mesh, these sums have 0.34 states per eV and atom at the Fermi level.", "The resistivity times λ is 12.6 × 10⁻¹⁶ Ω m² along b, 13.5 at 26° from [101] and 44.6 at 16° from [10−1], with a harmonic mean of 17.1."]}, "run_times": {"this_property": ["r²SCAN single point with band energies, 13 runs (12 atoms, 240 k-points): from 9 s (bands at 320 k-points) to 38 s (bands at 1,616 k-points) on 16 vCPUs (AMD EPYC), summing to 5.0 min.", "BoltzTraP2, band interpolation and Boltzmann transport, 4 runs (12 atoms, 5 bands): from 6 s (112 irreducible k-points) to 32 s (2,269 irreducible k-points) on 4 vCPUs (AMD EPYC), summing to 52 s.", "BoltzTraP2, band interpolation and Boltzmann transport (12 atoms, 5 bands, 6,464 irreducible k-points): 3.1 min on 32 vCPUs (AMD EPYC).", "Together these used 3.0 vCPU-hours."]}}